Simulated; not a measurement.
{"formula": "BaCu2F8", "space_group": "C2", "property": "surface energy and band edges", "of": {"face": "(2 0 -1)", "termination": "F, with F at 0.24 Å and Cu at 1.11 Å beneath it as cut"}, "method": {"name": "r²SCAN on a slab, with HSE06 for the band edges that are marked so", "program": "dft", "known_error": "In our tests on ten faces, ionisation energies were on average 0.4 eV off in HSE06 and 0.8 in r²SCAN, and up to 1.1 and 1.7 too low (MgO), and seven faces' affinities 0.3 and 0.4 eV off on average, and up to 0.9 and 1.2; the surface energy is untested."}, "notes": ["The cut breaks 5.9 Ba–F (2.69 Å) and 5.9 Cu–F (2.29 Å) bonds per nm², for the two new faces together.", "The slab is bare and stoichiometric. A learned potential (PET-OMat) chose its cut and starting positions, from which r²SCAN relaxed it, with its middle held. A reconstruction may have been missed.", "The remaining notes are on the crystal's structure and ground state.", "In our tests on oxides and fluorides of Cu or Ag that is beyond divalent, the gap in r²SCAN was typically 45 to 65% narrower than HSE06's, which may itself be too wide."], "structure": {"cell": {"a": 12.422, "b": 5.166, "c": 5.544, "beta": 112.14}, "sites": [["Ba", "2a", 0, 0, 0], ["Cu", "4c", 0.2479, 0.0694, 0.7447], ["F", "4c", 0.1072, 0.1801, 0.6924], ["F", "4c", 0.1096, 0.4564, 0.1944], ["F", "4c", 0.1922, 0.9054, 0.4419], ["F", "4c", 0.1947, 0.7482, 0.9613]], "relaxed_in": "r²SCAN", "starting_structure": "a calculated one from the Alexandria database", "slab": {"atoms": 55, "thickness_A": 24.2, "surface_cell": {"a": 5.17, "b": 7.07, "gamma": 68.6}}}, "values": {"surface_energy_J_per_m2": 0.26, "ionisation_energy_eV": 8.84, "electron_affinity_eV": 7.58, "ionisation_energy_hse06_eV": 10.42, "electron_affinity_hse06_eV": 7.0, "gap_at_face_eV": 1.26, "tensile_surface_stress_averaged_over_directions_N_per_m": 0.8, "outer_atoms_move_out_from_slab_middle_A": {"F": -0.22}}, "ground_state": {"method": "r²SCAN", "program": "dft", "energy_above_hull_meV_per_atom": 64, "magnetic_order": "none"}, "run_times": {"this_property": ["The learned potential PET-OMat, first guess at the structure, which DFT may not use (11 atoms): 8 s on 4 vCPUs (Intel Xeon).", "The learned potential PET-OMat, screening and relaxations of candidate slabs, 4 runs (at most 128 atoms): from 60 s (1 face) to 6.2 min (14 faces) on 16 vCPUs, summing to 11 min.", "r²SCAN relaxation in a fixed cell, 4 runs (16 k-points, cell with vacuum): from 14 s (33 atoms, 6 steps) to 52 s (44 atoms, 5 steps) on 16 vCPUs, summing to 1.9 min.", "r²SCAN single point, 6 runs (cell with vacuum): from 9 s (33 atoms, 16 k-points) to 54 s (66 atoms, 9 k-points) on 16 vCPUs, summing to 2.5 min.", "r²SCAN single point, 6 runs: from 12 s (11 atoms, 72 k-points) to 32 s (33 atoms, 9 k-points, cell with vacuum) on 4 vCPUs (Intel Xeon), summing to 2.1 min.", "r²SCAN single point with band energies, 2 runs (16 k-points, bands at 26 k-points, cell with vacuum): 31 s (44 atoms) and 45 s (55 atoms) on 16 vCPUs (AMD EPYC).", "r²SCAN single point with band energies, 2 runs (11 atoms, bands at 1 k-point): 11 s (48 k-points) and 16 s (100 k-points) on 4 vCPUs (Intel Xeon).", "HSE06 single point with band energies (11 atoms, 100 k-points, bands at 4 k-points): 24 s on 16 vCPUs (AMD EPYC).", "HSE06 single point, 2 runs (33 atoms, 9 k-points, cell with vacuum): 62 s to 2.3 min each on 16 vCPUs (Intel Xeon).", "Together these used 5.6 vCPU-hours.", "These runs were for 4 cuts of its faces together."]}}